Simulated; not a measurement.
{"formula": "Cd4As2Br3", "space_group": "Pa-3", "property": "relaxed structure and ground state", "method": {"name": "HSEsol", "program": "dft", "in_general": "The crystal is relaxed with density functional theory in a plane-wave PAW code, using HSEsol, a hybrid of PBEsol with a quarter of exact exchange at short range, with spin. DFT starts from a learned potential's guess (PET-MAD or PET-OMat) where that lies near the starting structure, and from the starting structure too where the guess goes far. A few collinear magnetic orders are tried wherever a moment survives, and the relaxation keeps the starting symmetry unless such an order lowers it. All this is at 0 K, for perfectly ordered crystals, without zero-point energy, spin–orbit coupling, a Hubbard U or long-range dispersion forces. Here r²SCAN relaxes each crystal first and searches its magnetic orders. HSEsol then relaxes it again on a coarser k-mesh, and its energy is corrected to the usual mesh by the change that r²SCAN shows between the two. In HSE06, where we tested it, that leaves an error of about 2 meV per atom in an insulator, and up to 20 in a metal. Where both functionals give a crystal no moments and a gap of over 0.15 eV, and r²SCAN shows that the coarser mesh displaces its structure, that is corrected in the same way.", "caveats": ["HSEsol keeps HSE06's screening length, which HSE06's authors chose partly by its agreement with 13 solids' measured band gaps, and this crystal may have been among them."]}, "structure": {"cell": {"a": 12.618}, "sites": [["Cd", "8c", 0.2222, 0.2222, 0.2222], ["Cd", "24d", 0.0143, 0.748, 0.4707], ["As", "8c", 0.1057, 0.1057, 0.1057], ["As", "8c", 0.4454, 0.4454, 0.4454], ["Br", "24d", 0.0696, 0.7321, 0.684]], "relaxed_in": "HSEsol", "starting_structure": "a measured one from the Crystallography Open Database", "before_relaxation": {"space_group": "Pa-3", "cell": {"a": 12.625}, "sites": [["Cd", "8c", 0.2197, 0.2197, 0.2197], ["Cd", "24d", 0.0124, 0.7491, 0.4737], ["As", "8c", 0.1024, 0.1024, 0.1024], ["As", "8c", 0.4452, 0.4452, 0.4452], ["Br", "24d", 0.0683, 0.738, 0.6875]]}}, "values": {"volume_Å3_per_atom": 27.9, "density_g_per_cm3": 5.55, "formation_energy_eV_per_atom": -0.584, "band_gap_eV": 1.81, "least_direct_gap_eV": 1.81, "magnetic_order": "none"}, "measured": ["Measured at 150 K: a = 12.625 Å (Kars et al., Acta Crystallographica E, 2014; COD 2239407). The relaxed volume is 0.2% smaller. In the measured cell, the relaxed fractional coordinates put every atom within 0.09 Å of its measured place."], "notes_on_the_results": {"notes": ["Relaxed Cd₄As₂Br₃: space group Pa-3, 72 atoms in the primitive cell, 27.90 Å³ per atom, 5.55 g/cm³", "Neighbours: Cd1 has 1 As at 2.55 Å and 3 Br at 2.73 Å [CdAsBr₃, with angles of 90 and 125°]. Cd2 has 2 As at 2.54 and 2.56 Å and 2 Br at 2.79 and 2.91 Å [CdAs₂Br₂, with angles of 85 to 139°]. As1 has 4 Cd (3 at 2.54 and 1 at 2.55 Å). As2 has 1 As at 2.39 Å and 3 Cd at 2.56 Å. Br has 3 Cd (1 at 2.73, 1 at 2.79 and 1 at 2.91 Å). The shortest Cd–Cd distance is 3.86 Å.", "Formation energy: −0.584 eV per atom, from hcp Cd (space group P6_3/mmc), black As (space group Cmce; HSEsol puts this form 19 meV per atom lower than grey As) and solid Br₂ (space group Cmce).", "Magnetism: no moments.", "r²SCAN had relaxed the crystal to 28.75 Å³ per atom.", "Band gap (HSEsol): 1.81 eV, direct, at Γ. On this structure r²SCAN's gap is 1.50 eV, and direct."]}, "run_times": {"this_calculation": ["The learned potential PET-MAD, first guess at the structure, which DFT may not use (72 atoms): 17 s on 4 vCPUs (AMD EPYC).", "r²SCAN single point, 4 runs (72 atoms): from 28 s to 37 s (both of those: 32 k-points) on 16 vCPUs, summing to 2.2 min.", "r²SCAN single point, 2 runs (72 atoms, 1 k-point): 21 to 23 s each on 4 vCPUs (Intel Xeon).", "r²SCAN relaxation, 3 runs (72 atoms): from 15 s (1 k-point, 4 steps) to 70 s (32 k-points, 6 steps) on 16 vCPUs, summing to 2.2 min.", "HSEsol relaxation (72 atoms, 1 k-point, 6 steps): 11 min on 32 vCPUs (AMD EPYC).", "HSEsol single point, 2 runs (72 atoms): 1.7 min (1 k-point) and 9.8 min (4 k-points) on 32 vCPUs.", "r²SCAN single point with band energies, 2 runs (72 atoms, 2×2×2 k-mesh): 23 s (bands at 2 k-points) and 38 s (bands at 6 k-points) on 16 vCPUs (AMD EPYC).", "Together these used 13 vCPU-hours."]}}